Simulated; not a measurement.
{"formula": "YMnS3", "space_group": "Pnma", "property": "band gap", "method": {"name": "HSE06, without phonons or spin–orbit coupling", "program": "dft", "known_error": "In our tests HSE06 left no gap in two magnets that are measured to have one of about 1 eV or more."}, "notes": ["The calculation keeps the crystal's symmetry, so it could miss a gap that needs orbitals or charges to order, or atoms to pair.", "The remaining notes are on the crystal's structure and ground state.", "Without a U, r²SCAN can turn an insulating sulfide or selenide with moments into a metal, as r²SCAN did GaV₄S₈ in our tests, though most such metals had no gap in HSE06 either.", "r²SCAN can give a metal moments that are too large, or that the real one lacks, and can choose the wrong order."], "caution": "The crystal's structure or ground state is in some doubt; see the notes after the results.", "structure": {"cell": {"a": 7.717, "b": 3.794, "c": 12.698}, "sites": [["Y", "4c", 0.085, 0.25, 0.1686], ["Mn", "4c", 0.3463, 0.25, 0.9491], ["S", "4c", 0.2004, 0.25, 0.7881], ["S", "4c", 0.3465, 0.25, 0.5118], ["S", "4c", 0.4767, 0.25, 0.1138]], "relaxed_in": "r²SCAN", "starting_structure": "a calculated one from the Alexandria database"}, "values": {"band_gap_eV": 0.0}, "ground_state": {"method": "r²SCAN", "program": "dft", "energy_above_hull_meV_per_atom": 82, "band_gap_eV": 0.0, "magnetic_order": "antiferromagnetic", "kind_of_order_is_decided_in_this_method": false}, "notes_on_the_results": {"notes": ["The valence and conduction bands overlap, by at least 0.09 eV.", "The remaining notes are on the crystal's structure and ground state.", "Another structure of this formula, one from Alexandria in space group Pnma too but with its atoms arranged differently, lies 67 meV per atom below the crystal.", "The magnetic order is undecided, since the lowest states are too close to rank with confidence.", "Against the structure on which the magnetic orders were first compared, the lowest one's relaxation shifts atoms by up to 0.05 Å."]}, "run_times": {"this_property": ["HSE06 single point with band energies, 2 runs (20 atoms, 48 k-points, bands at 8 k-points, spin-polarised): 74 s to 1.8 min each on 32 vCPUs (AMD EPYC).", "PBEsol+U single point, 2 runs (20 atoms, 8 k-points, spin-polarised): 9 to 11 s each on 4 vCPUs (AMD EPYC).", "PBEsol+U search for the lowest filling of the orbitals (20 atoms, 8 k-points, spin-polarised, light settings): 21 s on 4 vCPUs (AMD EPYC).", "Together these used 99 vCPU-minutes."]}}